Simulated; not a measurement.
{"formula": "CuMn2Br5", "space_group": "Cm", "property": "effective masses", "method": {"name": "r²SCAN+U+rVV10 without spin–orbit coupling or phonons, as the bare bands' conductivity masses, averaged over each edge's carriers at 300 K", "program": "The DFT code and BoltzTraP2 26.3.1"}, "notes": ["A carrier's mass is the harmonic mean over directions.", "The distance to the next band is the least at one k-point, among the states within 0.1 eV of the edge.", "The moments are held in their order, which a real crystal may have lost at 300 K. Another order, even of nearly the same energy, can halve or double a heavy mass.", "These masses can depend strongly on the U, and with the same U two codes differed by a quarter in one of our tests. Real carriers in such a crystal may hop as small polarons, which are left out.", "The remaining notes are on the crystal's structure and ground state.", "r²SCAN binds monovalent Cu in halides too weakly against divalent Cu and the metal, by 0.3 to 0.5 eV for each Cu atom in our tests against measurement. So it makes the real CuCl, CuBr and CuI unstable, and halides with less Cu too stable.", "In our tests on five chlorides and bromides, the gap in r²SCAN with a U was up to 1.5 eV too narrow.", "r²SCAN+U+rVV10 can choose the wrong magnetic order, or give one to a crystal that really has none."], "caution": "Some of these results are doubtful; see the notes after them.", "structure": {"cell": {"a": 10.858, "b": 7.769, "c": 6.546, "beta": 114.7}, "sites": [["Cu", "2a", 0, 0, 0], ["Mn", "4b", 0.1792, 0.2176, 0.492], ["Br", "2a", 0.0498, 0, 0.6255], ["Br", "2a", 0.3575, 0, 0.5029], ["Br", "2a", 0.7345, 0, 0.7186], ["Br", "4b", 0.0322, 0.2855, 0.0932]], "relaxed_in": "r²SCAN+U+rVV10 (U = 1.7 eV on Mn)", "starting_structure": "a calculated one from the Alexandria database"}, "values": {"electron_mass_mₑ": 0.56, "electron_masses_by_direction_mₑ": {"along b": 0.46, "at 5° from the normal to the bc plane": 0.57, "at 5° from c": 0.68}, "electron_density_of_states_mass_mₑ": 0.53, "effective_density_of_conduction_states_at_300_K_per_cm3": 9.7e+18, "distance_to_the_next_conduction_band_of_its_spin_eV": 0.36, "hole_mass_mₑ": 3.5, "hole_masses_by_direction_mₑ": {"at 7° from c": 2.0, "along b": 3.5, "at 7° from the normal to the bc plane": 17}, "hole_density_of_states_mass_mₑ": 5.8, "effective_density_of_valence_states_at_300_K_per_cm3": 3.5e+20, "distance_to_the_next_valence_band_of_its_spin_eV": 0.0}, "ground_state": {"method": "r²SCAN+U+rVV10", "program": "dft", "energy_above_hull_meV_per_atom": 148, "magnetic_order": "antiferromagnetic"}, "notes_on_the_results": {"notes": ["The magnetic cell is twice as large as the crystal's primitive cell. That folds the bands, so the next band can be the same one, brought from another wavevector.", "The remaining notes are on the crystal's structure and ground state.", "The crystal's relaxation moved far from the starting structure."], "on_the_method": {"known_error": "We have no test on magnets or on bands as narrow as its holes', whose masses depend strongly on the functional and the U, and whose real carriers often hop as small polarons."}}, "run_times": {"this_property": ["r²SCAN+U+rVV10 single point with band energies, 7 runs (16 atoms, 80 k-points, spin-polarised): from 13 s (bands at 1 k-point) to 76 s (bands at 320 k-points) on 16 vCPUs (AMD EPYC), summing to 5.0 min.", "BoltzTraP2, band interpolation and Boltzmann transport (16 atoms, 22 bands, 520 irreducible k-points): 26 s on 4 vCPUs (AMD EPYC).", "Together these used 82 vCPU-minutes."]}}